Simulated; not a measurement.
{"formula": "YRuIr", "space_group": "Imma", "property": "band gap", "method": {"name": "HSE06, without phonons or spin–orbit coupling", "program": "dft", "known_error": "In our tests HSE06 closed several narrow gaps, of up to 0.3 eV, and an optical one of 0.75 eV. A zero can also be false where the real crystal has a lower symmetry."}, "caution": "The crystal's structure or ground state is in some doubt; see the notes after the results.", "structure": {"cell": {"a": 5.164, "b": 5.404, "c": 7.631}, "sites": [["Y", "4e", 0, 0.25, 0.6224], ["Ru", "4c", 0.25, 0.25, 0.25], ["Ir", "4a", 0, 0, 0]], "relaxed_in": "r²SCAN", "starting_structure": "a calculated one from the Alexandria database"}, "values": {"band_gap_eV": 0.0}, "ground_state": {"method": "r²SCAN", "program": "dft", "energy_above_hull_meV_per_atom": 4, "band_gap_eV": 0.0, "band_gap_with_spin_orbit_eV": 0.0, "magnetic_order": "ferromagnetic", "kind_of_order_is_decided_in_this_method": false}, "notes_on_the_results": {"notes": ["Neither spin has a gap at the Fermi level in HSE06.", "The remaining notes are on the crystal's structure and ground state.", "The magnetic order is undecided, since the lowest states are too close to rank with confidence. DFT often gives a metal weak moments that the real one lacks, so this one's may not be real."]}, "run_times": {"this_property": ["HSE06 single point with band energies (6 atoms, 180 k-points, bands at 11 k-points, spin-polarised): 52 s on 16 vCPUs (AMD EPYC)."]}}